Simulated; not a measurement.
{"film": "amorphous In–Ga–Zn oxide (In:Ga:Zn = 2:1:2)", "defect": "an oxygen vacancy", "method": "Plane-wave PAW DFT in VASP 6.6.1, with the potentials In_d, Ga_d_GW, Zn, O and H, at 450 eV, in a periodic amorphous cell of about 72 metal atoms, made self-consistent at the one k-point (¼, ¼, ¼). Each run begins with a rough one in PBEsol, which in a charged cell gives a BRMIX warning, as it starts from neutral atoms. Every run is a single point at a structure that r²SCAN relaxed in our DFT code, in a cell that a learned potential had quenched. A defect's structure is a minimum from a search about one site. It needn't be the lowest there, nor its charge the stable one. The cell has one defect for about 100 O, and a uniform background cancels any charge. Its O are matched to the perfect film's by the least movement, which also names any vacant site, and a distance from the defect is from the nearest of that site and its H. r²SCAN and LAK are meta-GGAs, and HSE06 is a screened hybrid. A quadrupole coupling, as NMR sees it, is C_Q = eQV_zz/h, where V_zz is the largest principal value in size of the electric field gradient at the nucleus, with the atoms at rest and no spin. η is that tensor's asymmetry, from 0 to 1, and near 1 the sign of C_Q means little. Q is 2.85783 for ²H, −25.58 for ¹⁷O, 772 for ¹¹⁵In, 107 for ⁷¹Ga and 122 for ⁶⁷Zn, in mb (Pyykkö, Mol. Phys. 116, 1328, 2018), the last good to 8%. The cores are frozen, so their polarisation is left out. The atoms described are any H, any hydroxyl's O, the nearest metal to any H on metal and, where electrons are trapped, the nearby metal or pair of metals whose spheres gain most s electrons in r²SCAN. Beside an H, those must also match the metals that hold the electrons in our DFT code. If that leaves no O or no metal, the most changed one is added, which is that within 4 Å whose 1s level the defect moves most, up or down. In, Ga and Zn count as bonded to O within 2.65, 2.35 and 2.5 Å, and to H within 2.45, 2.2 and 2.25, and H to O within 1.3.", "film's_making": "The film is modelled by 7 cubic, periodic and stoichiometric cells of 161 atoms, with no surface and no hydrogen of their own. A learned potential cooled each from a melt, at 10 K/ps from 1,900 to 700 K, at no pressure. 1 more of this film's cells was dropped for beginning to crystallise. r²SCAN relaxed the cells to zero pressure, though a cube keeps a shear stress of about 1 GPa, and aged them: it put a vacancy (neutral, and +2) or a proton at each O, or a hydride beside each metal atom, relaxed, undid that and relaxed again, and kept any form that was over 0.04 eV lower with no O–O or metal–metal bond. A wider search can still find lower ones. A sputtered or ALD film isn't made so, and its structure may differ.", "known_errors": "Against PySCF's r²SCAN with all electrons in 11 small molecules, the gradients at In, Ga and Zn were on average 10 to 12% too small with the usual potentials, and 2 to 4% with semicore ones, which free the next s and p shells. With either they were about 4% too small at O, and 3% too large at H. In four cells of amorphous InGaZnO₄, semicore potentials raised In's by 10%, Ga's by 9% and Zn's by 4%. No value here is corrected for that. In five defects' cells with the usual potentials, a cutoff of 600 eV or four k-points moved an element's in r²SCAN by under 1% on average. No larger cell was tried, and no second code has repeated a film.", "lab_check": "Against seven measured couplings of Zn, Ga and O in crystalline oxides and hydroxides, r²SCAN's median miss was 20%, which misses our bar of 15%, LAK's 20% and HSE06's 18%. r²SCAN's were 20 to 26% too small at three Ga, 43% at the one Zn, and up to 17% too large at three O. With semicore potentials, which we tried afterwards, its median miss was 18%. We found none at In or H, or in a film.", "series": "Quadrupole couplings: oxygen vacancies in amorphous In–Ga–Zn oxide (In:Ga:Zn = 2:1:2)", "cell": {"name": "cell 2, site 87, from a later search", "atoms_with_no_defect": "In28 Ga14 Zn28 O91", "side_Å": 12.71, "film's_density_g/cm³": 6.03}, "charge": "+2", "metals_about_the_vacant_site_in_the_perfect_film": "In2GaZn", "atoms_within_4_Å_of_the_defect_or_described_below,_by_their_numbers_in_this_cell,_xyz_in_Å": "the vacant site: 0.00 0.00 0.00; O 71: -0.36 1.16 1.65; Ga 35: -0.85 1.88 -0.02; O 102: -2.07 0.67 -0.62; O 87: -0.18 -2.16 -0.81; Zn 60: 1.32 0.21 1.98; In 11: -1.42 -0.81 -1.81; In 15: 1.93 -1.63 -0.98; O 107: 0.37 -0.24 -2.72; O 85: 0.13 -1.39 2.41; O 104: 0.59 2.62 -0.82; O 84: 2.61 -0.62 0.83; Ga 33: -1.46 -0.29 2.62; In 8: -0.93 -2.87 1.04; In 22: 1.38 1.62 -2.52; O 157: -2.42 -1.57 1.60; O 91: 2.82 0.25 -1.70; Zn 44: -3.44 1.15 0.76; O 139: -2.23 2.99 0.63", "about_this_form": ["The film doesn't go back once this defect is undone, so its changes include a lasting rearrangement."], "nuclei": [{"nucleus": "¹⁷O of atom 87", "is": "the most changed O within 4 Å", "neighbours_(and_how_many_O_each_metal_has)": "In at 2.09 Å (4 O), In at 2.12 Å (5 O), Zn at 2.17 Å (4 O), In at 2.18 Å (5 O)", "from_the_defect_Å": 2.32, "in_the_perfect_film": "Zn at 1.93 Å (4 O), In at 2.09 Å (5 O), In at 2.09 Å (5 O), In at 2.41 Å (6 O)", "moved_from_there_Å": 0.5, "in_the_perfect_film_in_r²SCAN": {"C_Q_MHz": 3.68, "η": 0.53}, "C_Q_MHz": {"r²SCAN": 1.49, "LAK": 1.27, "HSE06": 1.75}, "η": {"r²SCAN": 0.61, "LAK": 0.78, "HSE06": 0.48}}, {"nucleus": "⁶⁷Zn of atom 60", "is": "the most changed metal within 4 Å", "neighbours": "O at 1.92, 1.96, 2.04 and 2.04 Å; nearest metal Ga at 2.89 Å", "from_the_defect_Å": 2.39, "in_the_perfect_film": "O at 1.91, 1.98, 1.99, 2.12 and 2.35 Å; nearest metal Ga at 3.02 Å", "moved_from_there_Å": 0.37, "in_the_perfect_film_in_r²SCAN": {"C_Q_MHz": 16.3, "η": 0.36}, "C_Q_MHz": {"r²SCAN": 25.8, "LAK": 26.3, "HSE06": 25.9}, "η": {"r²SCAN": 0.62, "LAK": 0.61, "HSE06": 0.65}}], "other_atoms_within_4_Å": {"columns": "the atom (and its neighbours), its distance from the defect in Å, C_Q in MHz in the perfect film in r²SCAN, the same here in r²SCAN, LAK and HSE06, and η here in r²SCAN", "rows": ["O 71 (InGa2Zn, was InGaZn2) 2.05 0.95 -2.60 -2.46 -2.72 0.96", "Ga 35 (4 O, was 5 O) 2.06 13.1 -21.1 -21.1 -22.2 0.37", "O 102 (InGaZn) 2.26 2.93 5.47 5.09 5.70 0.42", "In 11 (4 O, was 5 O) 2.44 -243 230 226 245 0.83", "In 15 (5 O, was 6 O) 2.71 188 -212 -210 -225 0.34", "O 107 (In2Ga, was In3Ga) 2.75 2.43 3.20 2.96 3.39 0.45", "O 85 (InGaZn2, was GaZn2) 2.78 5.28 2.97 2.83 3.09 0.30", "O 104 (InGaZn, was InGaZn2) 2.80 2.53 3.81 3.60 3.95 0.76", "O 84 (In2Zn2) 2.80 -2.21 -2.21 -2.16 -2.25 0.55", "Ga 33 (5 O, was 4 O) 3.01 -23.4 -13.3 -13.4 -13.8 0.57", "In 8 (5 O) 3.19 -224 178 174 188 0.91", "In 22 (5 O) 3.30 104 162 161 170 0.58", "O 157 (In2Ga) 3.30 5.99 4.56 4.23 4.75 0.11", "O 91 (In3Zn) 3.31 0.79 1.50 -1.46 1.62 0.97", "Zn 44 (4 O) 3.71 30.8 30.8 31.6 31.3 0.59", "O 139 (InGa2Zn) 3.78 -3.36 -3.24 -3.09 -3.39 0.55"]}, "run_times": ["r²SCAN ground state, with core levels and field gradients, in VASP, 2 runs (160 to 161 atoms): 639 to 1,186 s each on 16 vCPUs (AMD EPYC, Intel Xeon).", "LAK ground state, with core levels and field gradients, in VASP (160 atoms): 703 s on 16 vCPUs (AMD EPYC).", "HSE06 ground state, with core levels and field gradients, in VASP (160 atoms): 2,591 s on 16 vCPUs (AMD EPYC)."]}